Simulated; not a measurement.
{"series": "The ions of ScCp₃₋ₙBrₙ, in the gas", "what_changes": "the number of Cp ligands that Br replaces, n", "about": "These values are gathered from the members' own records, and the series may have further members that aren't given here. A pair of members is compared in the methods that have both. The methods disagree on it if two put it in opposite orders, each by more than any stated margin, and it's otherwise too close to tell if one is within that margin. Signs are counted likewise. A percentage is null where the mean size is within the margin. Agreement between methods doesn't show that they're right.", "quantities": [{"quantity": "the vertical ionisation energy, in eV", "methods_and_checks": ["Single points in PySCF, in a triple-zeta basis with diffuse functions (quadruple zeta for CCSD(T)), on ωB97X-D3(BJ) structures, with a shared spin–orbit shift and, unless the value is vertical, zero-point energy. A member may never have been made. The check that follows covers only the members that are marked as within it. On 24 measured vertical ionisation energies of transition metals' compounds (d⁰ and d¹⁰ halides and oxides, metallocenes and two carbonyls), ωB97M-V is off by a mean of 0.22 eV (2.3%), which passes the limit of 5% that was set beforehand, as do its trends."], "members": [{"member": "ScCp3", "ωB97M-V": 6.96, "PBE0-D3(BJ)": 6.64, "r²SCAN-D4": 6.52, "B2GP-PLYP-D3(BJ)": 6.73}, {"member": "ScCp2Br", "ωB97M-V": 8.3, "PBE0-D3(BJ)": 7.94, "r²SCAN-D4": 7.79, "B2GP-PLYP-D3(BJ)": 8.09}, {"member": "ScBr3", "ωB97M-V": 10.73, "PBE0-D3(BJ)": 10.26, "r²SCAN-D4": 10.06, "B2GP-PLYP-D3(BJ)": 10.55, "CCSD(T)": 10.77}], "agreement": {"margin": 0.05, "all methods": {"on_each_member's_sign": {"agree": 3, "disagree": 0}, "on_each_pair's_order": {"agree": 3, "disagree": 0}}, "PBE0-D3(BJ) against ωB97M-V": {"on_each_member's_sign": {"agree": 3, "disagree": 0}, "on_each_pair's_order": {"agree": 3, "disagree": 0}, "mean_difference": -0.383, "mean_absolute_difference_as_percent_of_the_mean_size": 4.4, "mean_absolute_difference_in_changes_between_members_as_percent_of_their_mean_size": 4.0}, "r²SCAN-D4 against ωB97M-V": {"on_each_member's_sign": {"agree": 3, "disagree": 0}, "on_each_pair's_order": {"agree": 3, "disagree": 0}, "mean_difference": -0.54, "mean_absolute_difference_as_percent_of_the_mean_size": 6.2, "mean_absolute_difference_in_changes_between_members_as_percent_of_their_mean_size": 6.1}, "B2GP-PLYP-D3(BJ) against ωB97M-V": {"on_each_member's_sign": {"agree": 3, "disagree": 0}, "on_each_pair's_order": {"agree": 3, "disagree": 0}, "mean_difference": -0.207, "mean_absolute_difference_as_percent_of_the_mean_size": 2.4, "mean_absolute_difference_in_changes_between_members_as_percent_of_their_mean_size": 1.3}}}, {"quantity": "the adiabatic ionisation energy, in eV", "methods_and_checks": ["Single points in PySCF, in a triple-zeta basis with diffuse functions (quadruple zeta for CCSD(T)), on ωB97X-D3(BJ) structures, with a shared spin–orbit shift and, unless the value is vertical, zero-point energy. A member may never have been made. Each ion has the lowest form that any start reached. Other isomers weren't searched for, and may lie lower. The check that follows covers only the members that are marked as within it. On 23 measured adiabatic ionisation energies of transition metals' compounds (small oxides, carbonyls, Cp compounds and three monofluorides), ωB97M-V is off by a mean of 0.22 eV (2.9%), which passes the limit of 5% that was set beforehand, as do its trends."], "members": [{"member": "ScCp3", "ωB97M-V": 6.81, "PBE0-D3(BJ)": 6.52, "r²SCAN-D4": 6.43, "B2GP-PLYP-D3(BJ)": 6.6}, {"member": "ScCp2Br", "ωB97M-V": 8.09, "PBE0-D3(BJ)": 7.84, "r²SCAN-D4": 7.72, "B2GP-PLYP-D3(BJ)": 8.03}, {"member": "ScBr3", "ωB97M-V": 10.13, "PBE0-D3(BJ)": 9.95, "r²SCAN-D4": 9.91, "B2GP-PLYP-D3(BJ)": 10.12, "CCSD(T)": 10.25}], "agreement": {"margin": 0.05, "all methods": {"on_each_member's_sign": {"agree": 3, "disagree": 0}, "on_each_pair's_order": {"agree": 3, "disagree": 0}}, "PBE0-D3(BJ) against ωB97M-V": {"on_each_member's_sign": {"agree": 3, "disagree": 0}, "on_each_pair's_order": {"agree": 3, "disagree": 0}, "mean_difference": -0.24, "mean_absolute_difference_as_percent_of_the_mean_size": 2.9, "mean_absolute_difference_in_changes_between_members_as_percent_of_their_mean_size": 3.3}, "r²SCAN-D4 against ωB97M-V": {"on_each_member's_sign": {"agree": 3, "disagree": 0}, "on_each_pair's_order": {"agree": 3, "disagree": 0}, "mean_difference": -0.323, "mean_absolute_difference_as_percent_of_the_mean_size": 3.9, "mean_absolute_difference_in_changes_between_members_as_percent_of_their_mean_size": 4.8}, "B2GP-PLYP-D3(BJ) against ωB97M-V": {"on_each_member's_sign": {"agree": 3, "disagree": 0}, "on_each_pair's_order": {"agree": 3, "disagree": 0}, "mean_difference": -0.0933, "mean_absolute_difference_as_percent_of_the_mean_size": 1.1, "mean_absolute_difference_in_changes_between_members_as_percent_of_their_mean_size": 6.0}}}, {"quantity": "the adiabatic electron affinity, in eV", "methods_and_checks": ["Single points in PySCF, in a triple-zeta basis with diffuse functions (quadruple zeta for CCSD(T)), on ωB97X-D3(BJ) structures, with a shared spin–orbit shift and, unless the value is vertical, zero-point energy. A member may never have been made. Each ion has the lowest form that any start reached. Other isomers weren't searched for, and may lie lower. The check that follows covers only the members that are marked as within it. On 36 measured adiabatic electron affinities of transition metals' compounds (mostly oxides and carbonyls, with only two halides), ωB97M-V is off by a mean of 0.20 eV (9.8%), which passes the limit of 12% that was set beforehand, as do its trends."], "members": [{"member": "ScCp3", "ωB97M-V": 0.66, "PBE0-D3(BJ)": 0.6, "r²SCAN-D4": 0.67, "B2GP-PLYP-D3(BJ)": 0.44}, {"member": "ScCp2Br", "ωB97M-V": 0.81, "PBE0-D3(BJ)": 0.77, "r²SCAN-D4": 0.85, "B2GP-PLYP-D3(BJ)": 0.63}, {"member": "ScBr3", "ωB97M-V": 2.14, "PBE0-D3(BJ)": 2.04, "r²SCAN-D4": 1.99, "B2GP-PLYP-D3(BJ)": 1.95, "CCSD(T)": 1.96}], "agreement": {"margin": 0.05, "all methods": {"on_each_member's_sign": {"agree": 3, "disagree": 0}, "on_each_pair's_order": {"agree": 3, "disagree": 0}}, "PBE0-D3(BJ) against ωB97M-V": {"on_each_member's_sign": {"agree": 3, "disagree": 0}, "on_each_pair's_order": {"agree": 3, "disagree": 0}, "mean_difference": -0.0667, "mean_absolute_difference_as_percent_of_the_mean_size": 5.5, "mean_absolute_difference_in_changes_between_members_as_percent_of_their_mean_size": 4.1}, "r²SCAN-D4 against ωB97M-V": {"on_each_member's_sign": {"agree": 3, "disagree": 0}, "on_each_pair's_order": {"agree": 3, "disagree": 0}, "mean_difference": -0.0333, "mean_absolute_difference_as_percent_of_the_mean_size": 5.5, "mean_absolute_difference_in_changes_between_members_as_percent_of_their_mean_size": 12.8}, "B2GP-PLYP-D3(BJ) against ωB97M-V": {"on_each_member's_sign": {"agree": 3, "disagree": 0}, "on_each_pair's_order": {"agree": 3, "disagree": 0}, "mean_difference": -0.197, "mean_absolute_difference_as_percent_of_the_mean_size": 16.3, "mean_absolute_difference_in_changes_between_members_as_percent_of_their_mean_size": 2.7}}}, {"quantity": "the peak of the total cross section for ionisation by electrons, in Å²", "methods_and_checks": ["The binary-encounter-Bethe (BEB) model, on PySCF's Hartree–Fock orbitals with its threshold moved to DFT's ionisation energy, or on G₀W₀'s levels from ωB97X-D3(BJ). Both have core potentials beyond Ne. On 1 measured peak cross section of a transition metal's compound, BEB on Hartree–Fock's levels is off by 0.30 Å² (2.0%), but that is too few to judge."], "members": [{"member": "ScCp3", "BEB on Hartree–Fock's levels": 36.1, "BEB on G₀W₀'s levels": 41.4}, {"member": "ScCp2Br", "BEB on Hartree–Fock's levels": 28.4, "BEB on G₀W₀'s levels": 32.2}, {"member": "ScBr3", "BEB on Hartree–Fock's levels": 14.7, "BEB on G₀W₀'s levels": 16.2}], "agreement": {"BEB on G₀W₀'s levels against BEB on Hartree–Fock's levels": {"on_each_member's_sign": {"agree": 3, "disagree": 0}, "on_each_pair's_order": {"agree": 3, "disagree": 0}, "mean_difference": 3.53, "mean_absolute_difference_as_percent_of_the_mean_size": 13.4, "mean_absolute_difference_in_changes_between_members_as_percent_of_their_mean_size": 17.8}}}, {"quantity": "the mean static electronic polarisability, in Å³", "methods_and_checks": ["ωB97M-V without its VV10 term, in PySCF, with all electrons in x2c-TZVPPall and diffuse functions. The polarisability is the electronic part alone, from the dipole in small static fields. The check that follows covers only the members that are marked as within it. On 16 measured polarisabilities (of hydrides, halides, three metallocenes and OsO4), ωB97M-V is off by a mean of 0.31 Å³ (3.6%), which passes the limit of 6% that was set beforehand, as do its trends."], "members": [{"member": "ScCp3", "ωB97M-V": 27.8}, {"member": "ScCp2Br", "ωB97M-V": 23.0}, {"member": "ScBr3", "ωB97M-V": 14.9}]}]}